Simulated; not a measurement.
{"formula": "Ti3GaH", "space_group": "Pm-3m", "property": "electric field gradients and quadrupole couplings", "method": {"name": "r²SCAN", "program": "dft", "known_error": "In our tests on 74 crystals, 83 quadrupole couplings of various elements lay typically 10% from the measured ones, and within 25% four times in five, though small ones can be far off."}, "notes": ["The gradients are for atoms at rest. Vzz is the tensor's principal value of largest size. A coupling is the size of eQVzz/h, for the isotope's tabulated quadrupole moment Q (Stone, IAEA, INDC(NDS)-0833, 2021).", "Our tests had no ²H."], "values": {"sites": {"Ti": {"Vzz_1e21_V_per_m2": -2.77, "asymmetry": 0.0, "Vzz_axis": "along ⟨100⟩ (towards a neighbouring H)", "isotope": "49Ti", "quadrupole_coupling_size_MHz": 16.5, "highest_NQR_line_MHz": 3.54}, "Ga": {"Vzz_1e21_V_per_m2": 0.0}, "H": {"Vzz_1e21_V_per_m2": 0.0}}}, "structure": {"cell": {"a": 4.032}, "sites": [["Ti", "3c", 0, 0.5, 0.5], ["Ga", "1a", 0, 0, 0], ["H", "1b", 0.5, 0.5, 0.5]], "relaxed_in": "r²SCAN", "starting_structure": "a calculated one, made by putting other elements into a structure from the Materials Project or the Crystallography Open Database and relaxing it with the learned potential PET-OMat"}, "ground_state": {"method": "r²SCAN", "program": "dft", "energy_above_hull_meV_per_atom": 0, "magnetic_order": "none"}, "notes_on_the_results": {"notes": ["Among the atoms of Ti, Vzz lies along 3 different directions."]}, "run_times": {"this_property": ["r²SCAN single point with electric field gradients, 2 runs (5 atoms): 9 s (2,916 k-points) and 15 s (6,912 k-points) on 4 vCPUs (Intel Xeon)."]}}